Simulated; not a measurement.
{"formula": "CsGdHgSe3", "space_group": "Cmcm", "property": "magnetic ground state among collinear orders", "method": {"name": "r²SCAN+rVV10", "program": "dft", "known_error": "On compounds whose moments are Gd's in our tests, it told rightly whether a magnet has a net moment or is an antiferromagnet in 74 of 88, and gave a net moment to 14 of the 68 antiferromagnets. Its competing phases and elements may have used one too. Put on one zero, their energies agreed within 0.13 meV per atom in nine of ten, but about one magnetic run in fifty ended in another state."}, "notes": ["The moments are spins alone, and a site's is that within a sphere whose radius is about 0.4 of its atom's shortest bond.", "The values with spin–orbit coupling rest on a further run, with no atom moved and the spins started along c. All the others leave it out.", "The gap in r²SCAN+rVV10 is typically 20 to 30% too narrow, by our tests."], "caution": "Some of these results are doubtful; see the notes after them.", "structure": {"cell": {"a": 4.27, "b": 15.812, "c": 11.096}, "sites": [["Cs", "4c", 0, 0.2564, 0.25], ["Gd", "4a", 0, 0, 0], ["Hg", "4c", 0, 0.5479, 0.25], ["Se", "4c", 0, 0.9395, 0.25], ["Se", "8f", 0, 0.3768, 0.5421]], "relaxed_in": "r²SCAN+rVV10", "starting_structure": "a measured one from the Crystallography Open Database"}, "values": {"magnetic_order": "antiferromagnetic", "kind_of_order_is_decided_in_this_method": true, "net_moment_μB_per_formula_unit": 0.0, "site_moments_μB": {"Gd": [6.99, -6.99]}, "with_spin_orbit": {"sizes_of_spin_moments_μB": {"Gd": 6.96}}, "without_it_on_the_same_k_points": {"sizes_of_spin_moments_μB": {"Gd": 6.98}}, "list_of_orders": [{"order": "the ground state's order (spins opposed in all of the Gd–Gd pairs at 4.27 Å, all at 5.55 Å and half at 8.19 Å)", "energy_meV_per_magnetic_atom": -2.0}, {"order": "spins opposed in all of the Gd–Gd pairs at 4.27 Å, half at 5.55 Å and half at 8.19 Å", "energy_meV_per_magnetic_atom": -1.5}, {"order": "spins opposed in all of the Gd–Gd pairs at 4.27 Å, none at 5.55 Å and half at 8.19 Å", "energy_meV_per_magnetic_atom": -1.3}, {"order": "spins opposed in none of the Gd–Gd pairs at 4.27 Å, all at 5.55 Å and none at 8.19 Å", "energy_meV_per_magnetic_atom": -0.9}, {"order": "parallel spins", "energy_meV_per_magnetic_atom": 0}]}, "ground_state": {"method": "r²SCAN+rVV10", "program": "dft", "energy_above_hull_meV_per_atom": 0}, "notes_on_the_results": {"notes": ["By their coarse meshes of k-points, the list's energies can be several meV off.", "Spins are opposed in all of the Gd–Gd pairs at 4.27 Å and in all at 5.55 Å. The spins form alternating (112) layers, 3.3 Å apart. The pairs that Se bridges at over 140° are Gd–Se–Gd at 5.55 Å (142°), all opposed.", "This is the lowest state found from nine collinear starts. The list's distances and energies, per Gd, are from rougher runs with fewer k-points, on the structure relaxed from parallel spins. With the full k-points, and relaxed only where that promised a gain, this state lies 1.7 meV per Gd below parallel spins. Relaxing this order promised next to no gain, so its structure is the one to which the parallel start relaxed. The list leaves out further states, from −0.9 up."]}}